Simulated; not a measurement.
{"material": "amorphous Si₈₂Al₁₈ oxynitride with 23% N", "family": "silicate glasses and oxynitrides", "design": {"base": "Si", "second": "Al", "second_percent": 18, "third": null, "third_percent": 0, "fourth": null, "fourth_percent": 0, "nitrogen": 23}, "nominal_atomic_percent": {"Al": 6.63, "N": 14.52, "O": 48.62, "Si": 30.22}, "method": "One cell of this glass, which learned potentials quenched from the melt and DFT then relaxed. One cell's values scatter about the glass's. Springs kept the hot anions from pairing. So fast a quench leaves more disorder than a real glass has, and the composition may really crystallise or unmix. VASP then calculated the cells in r²SCAN+rVV10 at one k-point, without spin. A cell counts as relaxed if no force is over 0.15 eV/Å. A learned potential proposes how the ions follow a strain or a field, and directions in which it slides are pinned. That can leave one cell's modulus a fifth too high. The moduli are Voigt's averages, an upper bound. Neighbours are counted within 1.32 times the cation's usual distance to its three nearest anions, and their means are over the cations. The mean bond length averages each kind of bond's median. The formation energy is from the elements' crystals and molecules, whose runs had their own cutoff and k-meshes, with no correction. The electrons' responses are plain r²SCAN's. The spectrum is of independent electrons on a finer mesh, with the empty bands raised by HSE06's shift. Tauc's line is fitted where α is 30,000 to 200,000 per cm, and no gap is given where it ends well below the cells' lowest transitions. The index is at 633 nm, from ε∞ in a finite field, with that spectrum's dispersion.", "check_against_measurements": {"summary": "Against measurements on dense films and bulk glasses of oxides and oxynitrides, this method's mean error, and its root-mean-square error in a change, were: density 1% low and 5% (45 cases); Young's modulus 18% low and 21% (29 cases); index 1% high and 3% (34 cases); dielectric constant κ 3% low and 37% (76 cases); Tauc gap 13% low and 23% (31 cases, and 1 with no value). Over amorphous materials of all sorts, they were 1% high and 2% for 50 bond lengths, and 1% high and 13% for 53 coordination numbers. No formation energy or thermal conductivity was compared.", "properties": {"density": {"bar": "met", "least_change_taken_as_resolved": "12%"}, "Young's modulus": {"bar": "missed, with an error in a change of 21% (23% among films), against a bar of 11% and 64% for predicting no change", "least_change_taken_as_resolved": "26%"}, "refractive index": {"bar": "missed, with an error in a change of 4.1% among films, against a bar of 3.5% and 19% for predicting no change", "least_change_taken_as_resolved": "7%"}, "dielectric constant κ": {"bar": "missed, with an error in a change of 37% (45% among films), against a bar of 15% and 90% for predicting no change", "least_change_taken_as_resolved": "57%"}, "Tauc gap": {"bar": "missed, with an error in a change of 23%, against a bar of 9% and 39% for predicting no change", "least_change_taken_as_resolved": "26%"}, "mean bond length": {"bar": "missed, with an error in a change of 2.7% among films, against a bar of 2% and 22% for predicting no change", "least_change_taken_as_resolved": "4%"}, "mean coordination number": {"bar": "missed, with an error in a change of 13% (15% among films), against a bar of 10% and 69% for predicting no change", "least_change_taken_as_resolved": "17%"}}}, "atoms_in_the_cell": {"Al": 7, "N": 15, "O": 50, "Si": 31}, "density_g_per_cm3": 2.628, "youngs_modulus_gpa": 109.455, "mean_coordination": 4.0, "mean_bond_length_angstrom": 1.683, "formation_energy_ev_per_atom": -2.444, "static_dielectric_constant": 5.899, "refractive_index": 1.648, "tauc_gap_ev": 5.562, "bulk_modulus_gpa": 63.166, "shear_modulus_gpa": 45.184, "electronic_dielectric_constant": 2.67, "hse06_gap_between_levels_at_gamma_ev": 4.738, "failures": [], "structure_from_the_learned_potential": {"cubic_cell_side_angstrom": 10.943, "positions_angstrom": {"Al": [[4.977, 8.992, 9.946], [2.257, 3.99, 10.606], [4.074, 7.589, 7.356], [9.254, 10.793, 10.577], [9.857, 8.782, 2.43], [7.416, 9.291, 0.613], [10.738, 1.71, 9.421]], "N": [[10.192, 7.029, 1.764], [9.248, 9.105, 0.565], [9.129, 1.017, 6.48], [5.601, 5.184, 5.766], [6.654, 6.627, 3.64], [3.929, 4.655, 0.044], [4.37, 3.021, 7.664], [4.32, 5.84, 8.241], [8.078, 7.167, 5.934], [8.183, 4.171, 9.363], [0.226, 10.048, 2.415], [3.99, 0.692, 3.993], [9.07, 4.077, 6.557], [9.108, 8.328, 4.028], [9.361, 5.494, 4.07]], "O": [[7.138, 6.177, 8.091], [7.908, 0.156, 0.879], [6.292, 2.051, 9.532], [0.436, 4.61, 2.633], [2.593, 9.371, 3.757], [6.174, 5.773, 10.401], [4.07, 7.338, 10.429], [6.822, 8.837, 2.13], [7.053, 3.22, 0.655], [10.65, 3.202, 8.595], [7.574, 9.99, 5.583], [4.271, 9.561, 0.473], [5.131, 9.014, 4.102], [0.934, 5.043, 10.422], [10.099, 5.714, 8.441], [4.653, 2.545, 1.886], [10.92, 0.69, 0.055], [2.323, 3.161, 3.999], [0.3, 6.013, 5.966], [2.402, 3.546, 1.484], [8.644, 2.283, 2.358], [1.994, 2.305, 6.662], [2.2, 8.274, 1.428], [0.153, 0.485, 8.238], [4.604, 7.407, 2.095], [4.479, 4.876, 2.984], [8.547, 6.705, 10.424], [7.601, 1.966, 4.903], [2.154, 2.683, 9.429], [0.26, 3.651, 5.185], [6.631, 9.006, 10.073], [2.753, 7.349, 6.242], [2.257, 0.08, 1.534], [2.654, 4.732, 6.241], [8.948, 1.754, 10.07], [4.146, 9.159, 8.387], [9.857, 9.396, 6.637], [8.919, 4.725, 1.59], [0.077, 7.504, 10.083], [8.911, 10.363, 8.915], [5.535, 0.483, 7.529], [6.381, 0.848, 2.711], [8.728, 0.083, 3.553], [6.985, 2.733, 7.219], [3.128, 0.613, 8.244], [5.606, 7.812, 6.658], [1.614, 6.328, 8.25], [3.713, 10.001, 6.072], [0.52, 1.951, 2.32], [6.828, 4.011, 3.249]], "Si": [[7.945, 0.84, 2.355], [10.037, 5.527, 2.465], [7.83, 3.633, 2.015], [6.642, 6.607, 6.625], [5.812, 8.017, 3.029], [8.704, 8.774, 5.638], [5.839, 5.136, 3.945], [8.299, 6.849, 4.264], [3.911, 10.038, 4.448], [3.728, 8.13, 0.969], [9.763, 10.757, 7.6], [2.857, 2.193, 8.048], [9.486, 4.232, 8.254], [1.735, 6.213, 6.652], [5.791, 2.036, 7.995], [1.312, 3.283, 2.705], [4.903, 1.333, 2.88], [8.295, 2.535, 6.301], [4.052, 4.034, 1.636], [4.436, 4.652, 7.004], [0.669, 0.512, 1.555], [4.155, 10.573, 7.484], [10.143, 4.873, 5.452], [7.647, 2.76, 10.147], [8.247, 0.441, 5.094], [0.438, 6.125, 9.347], [9.762, 7.535, 0.185], [1.805, 3.395, 5.516], [4.629, 5.793, 9.954], [7.567, 5.76, 9.583], [1.86, 9.602, 2.346]]}}, "structure_relaxed_by_dft": {"cubic_cell_side_angstrom": 10.935, "positions_angstrom": {"Al": [[4.974, 8.985, 9.953], [2.235, 3.969, 10.599], [4.071, 7.586, 7.348], [9.259, 10.817, 10.553], [9.857, 8.786, 2.427], [7.436, 9.283, 0.592], [10.786, 1.735, 9.41]], "N": [[10.195, 7.034, 1.758], [9.271, 9.119, 0.547], [9.132, 1.026, 6.452], [5.601, 5.171, 5.766], [6.643, 6.626, 3.632], [3.918, 4.633, 0.028], [4.36, 3.005, 7.679], [4.321, 5.833, 8.24], [8.081, 7.156, 5.93], [8.162, 4.178, 9.362], [0.232, 10.057, 2.422], [4.0, 0.723, 4.044], [9.027, 4.089, 6.53], [9.094, 8.326, 4.017], [9.355, 5.496, 4.056]], "O": [[7.136, 6.197, 8.104], [7.909, 0.163, 0.862], [6.297, 2.028, 9.543], [0.454, 4.627, 2.636], [2.617, 9.373, 3.75], [6.165, 5.797, 10.418], [4.055, 7.332, 10.434], [6.829, 8.812, 2.096], [7.047, 3.225, 0.66], [10.614, 3.2, 8.542], [7.565, 9.979, 5.585], [4.283, 9.556, 0.494], [5.156, 9.041, 4.082], [0.901, 5.016, 10.424], [10.07, 5.718, 8.428], [4.646, 2.535, 1.883], [10.929, 0.706, 0.054], [2.321, 3.157, 3.998], [0.296, 6.006, 5.959], [2.395, 3.534, 1.481], [8.628, 2.275, 2.365], [1.991, 2.284, 6.653], [2.183, 8.283, 1.424], [0.176, 0.496, 8.227], [4.586, 7.404, 2.11], [4.473, 4.866, 2.976], [8.545, 6.713, 10.432], [7.551, 1.948, 4.901], [2.093, 2.649, 9.422], [0.248, 3.642, 5.19], [6.632, 8.995, 10.055], [2.743, 7.34, 6.249], [2.269, 0.106, 1.543], [2.646, 4.716, 6.236], [8.964, 1.768, 10.066], [4.154, 9.136, 8.394], [9.859, 9.408, 6.611], [8.931, 4.714, 1.583], [0.09, 7.495, 10.06], [8.918, 10.374, 8.893], [5.532, 0.469, 7.541], [6.36, 0.819, 2.679], [8.71, 0.074, 3.545], [6.981, 2.721, 7.229], [3.124, 0.593, 8.25], [5.598, 7.798, 6.638], [1.616, 6.259, 8.249], [3.722, 9.968, 6.078], [0.502, 1.963, 2.321], [6.836, 4.018, 3.253]], "Si": [[7.927, 0.83, 2.344], [10.041, 5.531, 2.457], [7.831, 3.635, 2.018], [6.645, 6.6, 6.627], [5.814, 8.017, 3.019], [8.702, 8.763, 5.634], [5.831, 5.133, 3.945], [8.288, 6.847, 4.255], [3.927, 10.047, 4.454], [3.716, 8.127, 0.979], [9.774, 10.769, 7.58], [2.84, 2.169, 8.044], [9.449, 4.238, 8.228], [1.734, 6.19, 6.645], [5.785, 2.021, 8.007], [1.31, 3.286, 2.707], [4.892, 1.327, 2.887], [8.275, 2.534, 6.284], [4.046, 4.023, 1.625], [4.453, 4.634, 7.015], [0.672, 0.526, 1.559], [4.154, 10.546, 7.49], [10.123, 4.875, 5.443], [7.65, 2.757, 10.145], [8.233, 0.438, 5.087], [0.426, 6.102, 9.335], [9.773, 7.544, 0.179], [1.795, 3.378, 5.514], [4.621, 5.788, 9.952], [7.558, 5.769, 9.595], [1.862, 9.614, 2.353]]}}, "run_times": ["melt and quench on the learned potential PET-MAD-S 1.6 (with VASP's single points, to correct its pressure), 6 runs (98 to 103 atoms): 5,255 to 7,282 s each on 4 vCPUs (AMD EPYC, Intel Xeon).", "r²SCAN+rVV10 relaxation in VASP, 6 runs (98 to 103 atoms): 267 to 547 s each on 16 vCPUs (AMD EPYC, Intel Xeon).", "r²SCAN response to a field in VASP, 4 runs (98 to 103 atoms): 703 to 1,832 s each on 16 vCPUs (AMD EPYC, Intel Xeon).", "r²SCAN response to a field in VASP (again, by damped steps, as the Born charges had missed their sum rule) (103 atoms): 1,991 s on 16 vCPUs (AMD EPYC).", "r²SCAN+rVV10 force constants in VASP, 4 runs (98 to 103 atoms): 446 to 771 s each on 16 vCPUs (AMD EPYC).", "r²SCAN+rVV10 elastic constants in VASP, 6 runs (98 to 103 atoms): 616 to 1,513 s each on 16 vCPUs (AMD EPYC, Intel Xeon).", "HSE06 levels in VASP, 4 runs (98 to 103 atoms): 114 to 153 s each on 16 vCPUs (AMD EPYC, Intel Xeon).", "r²SCAN optical spectrum in VASP, 4 runs (98 to 103 atoms): 319 to 822 s each on 16 vCPUs (AMD EPYC, Intel Xeon)."]}